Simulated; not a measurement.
{"formula": "K3SrCe2S6", "space_group": "C2/m", "property": "altermagnetism and spin splitting", "method": {"name": "r²SCAN+rVV10", "program": "dft", "known_error": "Its classing of a given order agreed with a second analysis for all 137 antiferromagnets in our tests, so it is as sure as the calculated order and structure."}, "notes": ["The remaining notes are on the crystal's structure and ground state.", "r²SCAN leaves the 4f electron of trivalent Ce at the Fermi level, which can make an insulator a metal. A partly filled 4f shell has several states in r²SCAN, and a calculation can end in one that is up to 0.1 eV per atom above the lowest.", "r²SCAN+rVV10 can give a metal moments that are too large, or that the real one lacks, and can choose the wrong order."], "caution": "The crystal's structure or ground state is in some doubt; see the notes after the results.", "structure": {"cell": {"a": 7.283, "b": 12.611, "c": 7.639, "beta": 108.6}, "sites": [["K", "2a", 0, 0, 0], ["K", "4g", 0, 0.3378, 0], ["Sr", "2d", 0, 0.5, 0.5], ["Ce", "4h", 0, 0.1673, 0.5], ["S", "4i", 0.2178, 0, 0.7084], ["S", "8j", 0.2458, 0.3238, 0.709]], "relaxed_in": "r²SCAN+rVV10", "starting_structure": "a calculated one from the Alexandria database"}, "values": {"is_altermagnet": false, "largest_spin_moment_within_a_sphere_μB": 0.56}, "ground_state": {"method": "r²SCAN+rVV10", "program": "dft", "energy_above_hull_meV_per_atom": 0, "magnetic_order": "antiferromagnetic", "kind_of_order_is_decided_in_this_method": false}, "notes_on_the_results": {"notes": ["In the calculated order, spins are opposed in half of the Ce–Ce pairs at 4.20 Å and in none at 4.22 Å. The real crystal's pattern can be another.", "It isn't an altermagnet, since a translation takes one spin's atoms to the other's, which makes the two spins' bands the same at every k-point. None of the orders that were searched is one.", "The remaining notes are on the crystal's structure and ground state.", "The magnetic order is undecided, since the states that were compared may fill their orbitals differently.", "The ground state's Fermi level lies less than 0.1 eV above a gap of about 1.3 eV, with 2 electrons between them for every 24 atoms, and less than 0.1 eV below a gap of about 0.6 eV, with 2 holes between them for every 24 atoms."]}}